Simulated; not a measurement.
{"material": "amorphous GeO₂", "defect": "interstitial Na", "method": "These results are calculated by density functional theory, in the hybrid HSE06 unless a key names another functional. The film is modelled by 6 periodic cells, with no surface, which were chosen from 11 for a low energy and a wide gap. First the learned potential PET-MAD-S 1.6 quenched them from the melt at about 60 K/ps, with springs to keep hot anions from pairing. r²SCAN then aged each by keeping whichever of over 100 local disturbances lowered it, and r²SCAN+rVV10 relaxed it to zero stress. Plain r²SCAN then relaxed its atoms once more. Each site is a random hollow of a cell. The film only relaxes about the defect, and isn't melted or annealed with it, so an impurity that was there during growth may be bonded otherwise. The search can move the defect by a bond or more, and to another place at each charge. Our plane-wave PAW DFT code relaxed each charge at fixed volume and spin, first in r²SCAN (500 eV) from distorted starts and from the neighbouring charges' structures, and then in HSE06 (450 eV) from the best of those, at the k-point (¼, ¼, ¼), with Γ too for the band edges. Spin–orbit coupling and zero-point motion are left out. Charged cells have Kumagai and Oba's correction, and vertical levels that of Gake et al., both in our own code, with the film's dielectric constants from perturbation theory in r²SCAN, at Γ in one to three of its cells.", "known_error": "In our tests, mostly on vacancies, H and main-group guests in oxides and nitrides, a site's thermodynamic level in HSE06 moved by 0.05 eV in VASP at the same structures (root mean square), by 0.2 in a cell four times as large, and by 0.2 with 60% more starts, which moved a mean of six sites by 0.1. Most hardly moved, and a few by 1 eV or more. Those starts moved HSE06's vertical levels by 0.4 eV, and formation energies in both HSE06 and r²SCAN by 0.2, apart from two sites in Si₃N₄. Where we compared them, HSE06's gaps of such cells lay from about 1.5 eV under measured ones (SiO₂ and AlN) to about 1 over (Nb₂O₅), so whether a level near an edge is in a real film's gap isn't settled.", "check_against_measurements": "In HSE06, eleven vertical levels in amorphous oxides were 0.9 eV from measured absorption, photoemission and detrapping energies (root mean square), which misses our bar of 0.6, though an absorption also has the attraction that these leave out. The error in a change was 1.2 eV, against 2.1 for predicting none. HSE06's thermodynamic levels in two silicate glasses failed against redox potentials in melts: under 80% of pairs were in order, and changes were worse than predicting none. A melt compensates each charge and these cells don't, and the errors follow the defect's charge, by about 1 eV for each unit.", "definitions": "A level is the Fermi level at which two relaxed charges are equal in energy, whatever barrier lies between them. A vertical level keeps the atoms of its first charge, and has no attraction between electron and hole. Each method's edges are its own highest filled and lowest empty levels of the same cell with nothing added. They can be tail states, and they and the film's own traps can lie on the miscoordinated atoms that a fast quench leaves. U is the level at which a charge gains an electron less that at which it loses one. It is given only at sites where every carrier is on or beside the defect, and the spin on the Na changes in both steps with no bond between anions made or broken, so its mean needn't be the difference of the mean levels. A carrier counts as spread if under about half of it lies in a sphere of 15 atoms' volume. So small a cell can't hold a shallow, hydrogen-like state. A state with no unpaired electron is spin-restricted. Each method has its own state of each charge, which is the lowest that it found, except that one with a spread carrier has to be 0.7 eV lower to count, and one with a carrier trapped elsewhere 0.5 eV. Charges that weren't tried can be lower, as the film itself can trap further carriers. A bond is any contact within 0.45 Å of the covalent radii's sum that no third atom bridges at over 80°. Formation energies have the Fermi level at the method's own valence edge, and exchange atoms with bcc Na. They leave out what the glass itself gained, where undoing the defect shows a gain. If the Na held all the change, its formal valence would be the charge. An atom's spin or share is that in its Voronoi cell.", "charges_tried": ["+1", "0"], "site": "3 of 6", "place_angstrom": [7.63, 11.25, 5.42], "the_host_cells_atoms_by_number_of_bonds_in_r2scan": {"Ge": {"4": 36}, "O": {"2": 72}}, "structure_before_relaxing_made_from_the_r2scan_host": {"lattice_angstrom": [[11.871, 0.337, -0.143], [0.337, 11.503, -0.163], [-0.143, -0.163, 11.832]], "positions_angstrom": {"Ge1": [6.49, 5.72, 2.57], "Ge2": [10.63, 5.95, 10.09], "Ge3": [8.64, 4.11, 6.23], "Ge4": [8.66, 0.97, 2.35], "Ge5": [1.53, 6.76, 9.7], "Ge6": [4.38, 7.47, 6.93], "Ge7": [0.75, 2.35, 8.6], "Ge8": [7.07, 1.89, 9.2], "Ge9": [2.0, 2.02, 1.75], "Ge10": [11.28, 3.76, 1.53], "Ge11": [10.43, 9.79, 6.23], "Ge12": [10.94, 9.11, 3.03], "Ge13": [4.74, 0.14, 9.96], "Ge14": [5.95, 2.52, 6.36], "Ge15": [2.96, 2.74, 10.77], "Ge16": [10.2, 1.43, 7.1], "Ge17": [7.87, 9.61, 2.32], "Ge18": [10.35, 2.69, 4.35], "Ge19": [2.46, -0.08, 8.07], "Ge20": [8.98, 5.79, 0.71], "Ge21": [9.36, 3.16, 10.89], "Ge22": [9.09, 7.11, 7.65], "Ge23": [11.99, 11.28, 1.02], "Ge24": [6.32, 7.17, 9.45], "Ge25": [1.17, 9.81, 10.39], "Ge26": [5.7, 9.36, 11.66], "Ge27": [5.48, 4.32, 10.56], "Ge28": [6.53, 2.87, 1.51], "Ge29": [1.08, 4.96, 7.02], "Ge30": [4.41, 2.28, 3.77], "Ge31": [5.75, 7.99, 4.33], "Ge32": [1.73, 9.08, 6.42], "Ge33": [0.99, 6.77, 4.46], "Ge34": [3.48, 6.62, 2.73], "Ge35": [3.84, 4.47, 5.81], "Ge36": [3.2, 8.12, 0.17], "O37": [11.49, 7.48, 3.33], "O38": [11.06, 1.67, 5.58], "O39": [2.1, 1.61, 7.77], "O40": [6.76, 9.13, 3.55], "O41": [5.52, 8.43, 6.01], "O42": [2.46, 7.19, 1.43], "O43": [9.08, 2.77, 7.31], "O44": [4.82, 8.44, 0.72], "O45": [2.28, 10.72, 6.39], "O46": [10.09, 0.27, 1.73], "O47": [4.38, 3.99, 4.21], "O48": [9.88, 4.24, 5.01], "O49": [7.93, 7.46, 8.9], "O50": [0.08, 3.75, 7.76], "O51": [7.67, 6.58, 1.54], "O52": [3.05, 7.05, 10.5], "O53": [8.33, 4.36, -0.11], "O54": [6.54, 6.42, 4.16], "O55": [0.44, 5.8, 10.69], "O56": [4.79, 3.66, 7.03], "O57": [0.74, 8.33, 9.57], "O58": [7.11, 3.57, 5.57], "O59": [8.68, 1.9, 9.9], "O60": [10.59, 2.71, 0.29], "O61": [4.82, 10.84, 11.33], "O62": [4.43, 10.92, 8.32], "O63": [7.86, 1.84, 1.06], "O64": [2.23, 5.81, 3.68], "O65": [4.19, 7.98, 3.56], "O66": [1.06, 0.57, 1.58], "O67": [0.29, 6.03, 5.89], "O68": [5.19, 6.67, 8.23], "O69": [9.32, 8.48, 6.59], "O70": [6.66, 1.46, 7.54], "O71": [6.44, 0.49, 10.02], "O72": [2.78, 1.84, 3.31], "O73": [0.3, 9.51, 2.17], "O74": [10.33, 5.21, 1.71], "O75": [7.35, 9.62, 0.65], "O76": [1.84, 11.0, 9.33], "O77": [2.95, 8.32, 7.47], "O78": [11.46, 2.91, 3.05], "O79": [10.56, 6.72, 8.52], "O80": [6.13, 5.95, 10.69], "O81": [3.72, 4.3, 10.41], "O82": [9.85, 11.31, 6.92], "O83": [3.98, 1.7, 9.82], "O84": [1.92, 5.91, 8.23], "O85": [11.67, 10.81, 11.13], "O86": [1.7, 8.34, 4.85], "O87": [10.59, 10.02, 4.5], "O88": [3.21, 2.17, 0.51], "O89": [3.9, 6.21, 5.83], "O90": [6.46, 3.53, 9.34], "O91": [1.13, 3.53, 1.41], "O92": [9.57, 6.65, 11.31], "O93": [7.99, 11.25, 2.85], "O94": [11.98, 9.39, 6.93], "O95": [5.69, 3.48, 0.15], "O96": [11.3, 1.53, 8.46], "O97": [8.88, 1.99, 3.73], "O98": [5.07, 1.51, 5.2], "O99": [4.82, 5.72, 2.0], "O100": [5.89, 8.75, 10.04], "O101": [9.41, 8.8, 2.23], "O102": [2.19, 4.01, 6.08], "O103": [1.3, 2.78, 10.2], "O104": [5.44, 1.89, 2.43], "O105": [2.25, 9.48, 11.74], "O106": [10.28, 4.25, 9.87], "O107": [7.13, 4.12, 2.59], "O108": [8.41, 5.7, 6.88], "Na109": [7.63, 11.25, 5.42]}}, "gap_in_hse06_ev": 5.15, "gap_in_r2scan_ev": 3.84, "levels": [{"charges": "+1/0", "above_valence_edge_in_hse06_ev": null, "below_conduction_edge_in_hse06_ev": null, "notes_on_hse06": ["Here there is no value, as a carrier is spread over the cell at charge 0."]}], "states_in_hse06": [{"charge": "+1", "unpaired_electrons": 0, "lowest_of_the_charges_tried_at_fermi_levels": "throughout the gap", "formation_energy_in_r2scan_ev": -5.43, "correction_included_in_hse06_ev": 0.42, "bonds_of_the_added_Na": "O at 2.44, O at 2.47, O at 2.50, O at 2.53 Å", "unpaired_electrons_tried_in_either_method": [0], "starts": {"HSE06": 2, "r²SCAN": 7}, "largest_force_ev_per_angstrom": 0.011, "relaxed_positions_of_atoms_that_moved_over_0.15_angstrom": {"O40": [6.72, 9.28, 3.68], "O75": [7.28, 9.72, 0.77], "Na109": [6.01, 10.88, 6.28]}}, {"charge": "0", "unpaired_electrons": 1, "carriers": "some spread over the cell", "bonds_of_the_added_Na": "O at 2.42, O at 2.46, O at 2.50, O at 2.52 Å", "atoms_with_most_spin": [{"atom": "Ge11", "spin": 0.03, "from_the_added_atom_angstrom": 4.5, "bonds": "O at 1.75, O at 1.75, O at 1.77, O at 1.77 Å"}], "other_minima": [{"uncorrected_energy_over_this_in_hse06_ev": 0.21, "unpaired_electrons": 1, "carriers": "some trapped elsewhere in the film"}], "unpaired_electrons_tried_in_either_method": [1], "starts": {"HSE06": 3, "r²SCAN": 22}, "largest_force_ev_per_angstrom": 0.024, "relaxed_positions_of_atoms_that_moved_over_0.15_angstrom": {"O40": [6.72, 9.29, 3.7], "O45": [2.43, 10.7, 6.32], "O46": [10.02, 0.19, 1.61], "O62": [4.52, 10.99, 8.21], "O75": [7.27, 9.75, 0.78], "O78": [11.56, 3.04, 3.11], "O93": [8.06, 11.32, 2.97], "O94": [12.02, 9.54, 6.93], "O97": [8.99, 2.08, 3.64], "Na109": [6.06, 10.85, 6.29]}}]}